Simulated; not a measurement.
{"formula": "BeAl2O4", "space_group": "Pnma", "property": "electric field gradients and quadrupole couplings", "method": {"name": "r²SCAN", "program": "our DFT code", "known_error": "In our tests on 74 crystals, 83 quadrupole couplings of various elements lay typically 10% from the measured ones, and within 25% four times in five, though small ones can be far off."}, "notes": ["The gradients are for atoms at rest. Vzz is the tensor's principal value of largest size. A coupling is the size of eQVzz/h, for the isotope's tabulated quadrupole moment Q (Stone, IAEA, INDC(NDS)-0833, 2021). A site's number counts its element's sites in the structure's order.", "The remaining notes are on the crystal's structure and ground state.", "The gap in r²SCAN is typically 20 to 30% too narrow, by our tests."], "caution": "Some of these results are doubtful; see the notes after them.", "structure": {"cell": {"a": 9.403, "b": 5.473, "c": 4.422}, "sites": [["Be", "4c", 0.0925, 0.25, 0.4328], ["Al", "4a", 0, 0, 0], ["Al", "4c", 0.2726, 0.25, 0.9948], ["O", "4c", 0.0903, 0.25, 0.7868], ["O", "4c", 0.4333, 0.25, 0.2411], ["O", "8d", 0.1632, 0.0157, 0.2568]], "relaxed_in": "r²SCAN", "starting_structure": "a measured one from the Crystallography Open Database"}, "values": {"sites": {"Be": {"Vzz_1e21_V_per_m2": 0.23, "asymmetry": 0.85, "isotope": "9Be", "quadrupole_coupling_size_MHz": 0.292, "highest_NQR_line_MHz": 0.162}, "Al1": {"Vzz_1e21_V_per_m2": 0.65, "asymmetry": 0.82, "Vzz_axis": "at 82° to its shortest bond (to O)", "isotope": "27Al", "quadrupole_coupling_size_MHz": 2.29, "highest_NQR_line_MHz": 0.624}, "Al2": {"Vzz_1e21_V_per_m2": 0.72, "asymmetry": 0.63, "Vzz_axis": "at 90° to its shortest bond (to O)", "isotope": "27Al", "quadrupole_coupling_size_MHz": 2.54, "highest_NQR_line_MHz": 0.715}, "O1": {"Vzz_1e21_V_per_m2": -1.26, "asymmetry": 0.82, "isotope": "17O", "quadrupole_coupling_size_MHz": 0.783, "highest_NQR_line_MHz": 0.213}, "O2": {"Vzz_1e21_V_per_m2": 2.54, "asymmetry": 0.19, "isotope": "17O", "quadrupole_coupling_size_MHz": 1.57, "highest_NQR_line_MHz": 0.468}, "O3": {"Vzz_1e21_V_per_m2": 2.42, "asymmetry": 0.49, "isotope": "17O", "quadrupole_coupling_size_MHz": 1.5, "highest_NQR_line_MHz": 0.43}}}, "ground_state": {"method": "r²SCAN", "program": "our DFT code", "energy_above_hull_meV_per_atom": 0, "magnetic_order": "none"}, "notes_on_the_results": {"notes": ["By Löwdin's projections, Al1's p orbital along the axis of Vzz holds 0.41 electrons, and the two across it 0.40 each on average; Al2's p orbital along the axis of Vzz holds 0.38 electrons, and the two across it 0.40 each on average. These counts move charge from anions to cations, so they compare only between sites with like neighbours, and to about 0.03 electron. In our tests an imbalance of under 0.2 electron followed the gradient poorly.", "Where the asymmetry is near 1, Vzz's sign and axis say little.", "The remaining notes are on the crystal's structure and ground state.", "An estimate puts this formula's other structure higher. It rests on a stored DFT result in ABINIT's r²SCAN, shifted by a fit to the scale of our DFT code's r²SCAN. Only the shift depends on a structure that a learned potential relaxed."]}, "run_times": {"this_property": ["Our DFT code, r²SCAN single point with electric field gradients (28 atoms, 180 k-points): 5 s on 16 vCPUs (AMD EPYC).", "Our DFT code, r²SCAN single point (28 atoms, 180 k-points): 8 s on 16 vCPUs (AMD EPYC).", "Together these used 3.5 vCPU-minutes."]}}